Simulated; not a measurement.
{"formula": "TiMoN2", "space_group": "P4/mmm", "property": "vacancy", "of": {"defect": "Mo vacancy", "charge": 0}, "method": {"name": "r²SCAN supercell, relaxed in a fixed cell", "program": "dft", "known_error": "In 25 pure metals the vacancy's energy was 0.3 eV from the measured one on average and up to 1.1 eV off; no alloy or metallic compound was checked, and of magnetic compounds only two oxides, whose O vacancies were 0.3 and 0.9 eV too high."}, "caution": "The crystal's structure or ground state is in some doubt; see the notes after the results.", "structure": {"cell": {"a": 3.03, "c": 4.3}, "sites": [["Ti", "1a", 0, 0, 0], ["Mo", "1d", 0.5, 0.5, 0.5], ["N", "1b", 0, 0, 0.5], ["N", "1c", 0.5, 0.5, 0]], "relaxed_in": "r²SCAN", "starting_structure": "an ordered model of a disordered alloy, made by putting other elements into a structure from the Materials Project or the Crystallography Open Database and relaxing it with the learned potential PET-OMat"}, "values": {"formation_energy_with_its_atom_put_in_its_element_eV": null, "element_as": null, "change_of_net_moment_muB": null}, "ground_state": {"method": "r²SCAN", "program": "dft", "energy_above_hull_meV_per_atom": 195, "magnetic_order": "antiferromagnetic"}, "notes_on_the_results": {"notes": ["Its energy isn't settled. The crystal itself has a lower form, into which the defect lets it relax. With the atom put back, the supercell of 72 atoms relaxes to 45 meV per atom under the crystal, or 3.22 eV in all. There Mo has moved furthest, by 0.28 Å, and to within 0.1 Å the space group is P-1. It changes the moments of atoms over 5.3 Å away by up to 0.6 μB, so the supercell has left the crystal's magnetic state. In a supercell of 72 atoms that repeats every 9.6 Å, the calculation gave −0.84 eV for the vacancy, against bcc Mo (space group Im-3m). The vacancy is set against the supercell relaxed without it, which lies 3.22 eV under the undistorted crystal. The cell's net moment changed by 0.21 μB. A lone vacancy's energy in this crystal may be very different, so nothing here counts as a value. A learned potential (PET-OMat) finds the crystal itself ready to distort, as DFT does, so DFT started from the undistorted crystal. Other minima weren't looked for, and one may be lower.", "The remaining notes are on the crystal's structure and ground state.", "Only some starts reach its moments, and DFT often gives such a metal moments that the real one lacks, so this one's may not be real."]}, "run_times": {"this_property": ["The learned potential PET-OMat, relaxations of a supercell with a vacancy (71 atoms, 1 defect position): 39 s on 16 vCPUs (AMD EPYC).", "r²SCAN relaxation in a fixed cell, 4 runs (3×3×3 k-mesh, spin-polarised): from 4.1 min (72 atoms, 10 steps) to 5.0 min (71 atoms, 14 steps) on 16 vCPUs (AMD EPYC), summing to 18 min.", "r²SCAN single point, 3 runs (spin-polarised): from 48 s (8 atoms, 1,944 k-points) to 7.6 min (72 atoms, 6×6×6 k-mesh) on 16 vCPUs (AMD EPYC), summing to 15 min.", "r²SCAN single point (8 atoms, 243 k-points, spin-polarised): 25 s on 4 vCPUs (AMD EPYC).", "Together these used 9.1 vCPU-hours.", "Its runs, timed or not, include those on the perfect crystal, but not any shared ones behind its element's energy."]}}